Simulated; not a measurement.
{"formula": "K2Ag2Te3", "space_group": "Cmcm", "property": "plasma frequency and Fermi velocity", "method": {"name": "r²SCAN+rVV10", "program": "The DFT code and BoltzTraP2 26.3.1", "known_error": "In our tests on 28 metals, its plasma frequencies missed the measured ones by 13% in the median and were mostly too high, most of all in the magnets Fe and FeSn, at 1.7 and 2.6 times the measured."}, "notes": ["BoltzTraP2 interpolated the bands from 252 irreducible k-points. The sums over the Fermi surface are at 300 K, without spin–orbit coupling. The plasma frequency is Drude's, unscreened. All electrons are taken to have one mean free path λ, which isn't calculated. Correlations that make electrons heavier are left out.", "The remaining notes are on the crystal's structure and ground state.", "r²SCAN+rVV10 puts Cu's and Ag's filled d levels too high, so such a compound's gap is typically 0.6 to 1.1 eV too narrow, and can close."], "caution": "Some of these results are doubtful; see the notes after them.", "values": {"plasma_frequency_eV": 0.64, "rms_fermi_velocity_1e5_m_per_s": 2.49, "resistivity_times_mean_free_path_1e-16_ohm_m2": 322, "lowest_plasma_frequency_eV": 0.25, "highest_plasma_frequency_eV": 0.95, "resistivity_times_mean_free_path_along_best_axis_1e-16_ohm_m2": 158, "resistivity_times_mean_free_path_along_worst_axis_1e-16_ohm_m2": null}, "structure": {"cell": {"a": 5.016, "b": 24.326, "c": 7.066}, "sites": [["K", "4c", 0, 0.0206, 0.25], ["K", "4c", 0, 0.8333, 0.25], ["Ag", "8f", 0, 0.3042, 0.5513], ["Te", "4c", 0, 0.2256, 0.25], ["Te", "8f", 0, 0.4154, 0.0504]], "relaxed_in": "r²SCAN+rVV10", "starting_structure": "a calculated one from the Alexandria database"}, "ground_state": {"method": "r²SCAN+rVV10", "program": "dft", "energy_above_hull_meV_per_atom": 45, "magnetic_order": "none"}, "notes_on_the_results": {"notes": ["The plasma frequency is 0.95 eV along c, 0.52 along a and 0.25 along b, with a root mean square of 0.64. On their own k-mesh, these sums have 0.079 states per eV and atom at the Fermi level.", "The resistivity times λ is 158 × 10⁻¹⁶ Ω m² along c, 458 along a and 1200 along b, with a harmonic mean of 322. A product of over 999 isn't given as a value, since it is only rough, and the k-mesh's noise can make it far too low.", "In this method it has few carriers, whose number rests on a slight overlap of the bands, so these figures are only rough."]}, "run_times": {"this_property": ["r²SCAN+rVV10 single point with band energies, 5 runs (14 atoms, 120 k-points): from 18 s (bands at 98 k-points) to 44 s (bands at 320 k-points) on 16 vCPUs (Intel Xeon), summing to 2.7 min.", "BoltzTraP2, band interpolation and Boltzmann transport, 3 runs (14 atoms, 4 bands): from 2 s (50 irreducible k-points) to 2 s (252 irreducible k-points) on 4 vCPUs (AMD EPYC), summing to 6 s.", "Together these used 43 vCPU-minutes."]}}